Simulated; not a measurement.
{"formula": "TlPd3O4", "space_group": "Fm-3m", "property": "phonon spectrum", "method": {"name": "harmonic phonons by finite displacements in r²SCAN", "program": "The DFT code for the forces and phonopy 4.13 for the interpolation, with our own scripts for the force constants and sums", "known_error": "In our tests of r²SCAN on insulators without moments, the highest optical frequency at Γ, without any longitudinal shift, was typically 1.3% from the measured one (91 crystals) and the entropy at 298 K 1.2% (62), with nine in ten within about 6 and 4%, but one soft polar mode was 30% too low."}, "notes": ["The force constants are from frozen waves at 3 distinct wavevectors, on a superlattice that is at least 13 Å across.", "The LO–TO splitting is from Born charges and ε∞ found by perturbation theory with r²SCAN.", "The optical frequencies at Γ are without the shift of the longitudinal modes.", "The sums over the modes are given whether or not the crystal survives to each temperature, and leave out anharmonicity and thermal expansion.", "An instability between the calculated wavevectors could be missed, as could a weak one to a uniform strain.", "The Debye temperature is that of a Debye spectrum with the same mean frequency, and can lie far from the usual one, which rests on the sound waves.", "The dispersion's lines are in the reciprocal axes of the conventional cell, and run from Γ up to the wave that doubles the primitive cell. A point with * is interpolated, which is least sure for the lowest branches, and can make a real mode imaginary. At ζ = 0 the longitudinal modes have their shift for that direction.", "The vibrations are calculated without spin–orbit coupling, which can shift them with such heavy atoms.", "The remaining notes are on the crystal's structure and ground state.", "In our tests on compounds of Rh, Ir, Pd, Pt or Au with oxygen or a halogen, the gap in r²SCAN was typically 30 to 50% narrower than HSE06's, which may itself be too wide.", "With spin–orbit coupling a gap in r²SCAN is usually too narrow, so it needn't be nearer the real one than the gap without."], "values": {"has_imaginary_modes": false, "highest_frequency_cm-1": 626, "optical_frequencies_at_gamma_cm-1": [23, 23, 23, 106, 106, 106, 122, 122, 122, 152, 152, 187, 187, 187, 188, 188, 188, 262, 271, 271, 271, 370, 370, 370, 467, 474, 516, 516, 516, 531, 531, 531, 541, 541, 541, 565, 565, 588, 588, 604, 604, 604, 607, 607, 607], "highest_longitudinal_frequency_at_gamma_cm-1": 626, "frequencies_at_zone_boundary_cm-1": {"L": [24, 24, 35, 57, 57, 104, 104, 115, 115, 120, 129, 146, 156, 156, 157, 174, 174, 176, 190, 190, 235, 235, 236, 265, 364, 410, 410, 469, 483, 489, 489, 497, 541, 541, 550, 550, 561, 564, 564, 565, 565, 580, 580, 599, 599, 602, 602, 609], "X": [27, 27, 34, 87, 87, 87, 87, 120, 124, 125, 143, 143, 144, 144, 155, 164, 183, 186, 194, 194, 219, 235, 237, 237, 343, 446, 446, 462, 462, 470, 485, 497, 542, 554, 554, 557, 558, 558, 559, 570, 577, 579, 579, 583, 592, 592, 600, 614]}, "dispersion_cm-1": {"(ζ, 0, 0)": {"ζ = 0": [0, 0, 0, 23, 23, 31, 106, 106, 118, 122, 122, 122, 152, 152, 187, 187, 187, 188, 188, 192, 262, 271, 271, 271, 370, 370, 370, 467, 474, 516, 516, 517, 531, 531, 531, 541, 541, 541, 565, 565, 588, 588, 604, 604, 604, 607, 607, 626], "ζ = 1/2*": [24, 24, 32, 44, 44, 89, 107, 107, 123, 124, 129, 129, 139, 157, 168, 168, 187, 189, 189, 190, 249, 250, 255, 255, 357, 399, 399, 468, 478, 498, 498, 509, 539, 541, 541, 542, 550, 550, 566, 571, 579, 594, 594, 594, 595, 599, 599, 620], "ζ = 1": [27, 27, 34, 87, 87, 87, 87, 120, 124, 125, 143, 143, 144, 144, 155, 164, 183, 186, 194, 194, 219, 235, 237, 237, 343, 446, 446, 462, 462, 470, 485, 497, 542, 554, 554, 557, 558, 558, 559, 570, 577, 579, 579, 583, 592, 592, 600, 614]}, "(ζ, ζ, 0)": {"ζ = 0": [0, 0, 0, 23, 23, 31, 106, 106, 118, 122, 122, 122, 152, 152, 187, 187, 187, 188, 188, 192, 262, 271, 271, 271, 370, 370, 370, 467, 474, 516, 516, 517, 531, 531, 531, 541, 541, 541, 565, 565, 588, 588, 604, 604, 604, 607, 607, 626], "ζ = 1/2*": [24, 27, 33, 56, 60, 106, 110, 113, 114, 128, 129, 129, 134, 154, 168, 177, 179, 184, 192, 197, 230, 233, 250, 251, 356, 410, 418, 469, 478, 488, 490, 501, 542, 544, 546, 549, 554, 554, 563, 576, 581, 581, 586, 594, 595, 596, 601, 611], "ζ = 1": [27, 27, 34, 87, 87, 87, 87, 120, 124, 125, 143, 143, 144, 144, 155, 164, 183, 186, 194, 194, 219, 235, 237, 237, 343, 446, 446, 462, 462, 470, 485, 497, 542, 554, 554, 557, 558, 558, 559, 570, 577, 579, 579, 583, 592, 592, 600, 614]}, "(ζ, ζ, ζ)": {"ζ = 0": [0, 0, 0, 23, 23, 31, 106, 106, 118, 122, 122, 122, 152, 152, 187, 187, 187, 188, 188, 192, 262, 271, 271, 271, 370, 370, 370, 467, 474, 516, 516, 517, 531, 531, 531, 541, 541, 541, 565, 565, 588, 588, 604, 604, 604, 607, 607, 626], "ζ = 1/4*": [22, 22, 32, 36, 36, 79, 107, 107, 122, 122, 124, 125, 150, 150, 180, 180, 182, 184, 187, 187, 250, 255, 255, 267, 367, 388, 388, 468, 477, 504, 504, 509, 537, 537, 539, 544, 544, 553, 566, 566, 586, 586, 591, 600, 600, 604, 604, 618], "ζ = 1/2": [24, 24, 35, 57, 57, 104, 104, 115, 115, 120, 129, 146, 156, 156, 157, 174, 174, 176, 190, 190, 235, 235, 236, 265, 364, 410, 410, 469, 483, 489, 489, 497, 541, 541, 550, 550, 561, 564, 564, 565, 565, 580, 580, 599, 599, 602, 602, 609]}}, "density_of_states": {"bin_width_cm-1": 40, "percent_of_modes": [7, 3, 8, 12, 11, 5, 4, 0, 2, 1, 3, 5, 6, 12, 18, 4]}, "mean_frequency_cm-1": 337, "mean_frequency_by_element_cm-1": {"Tl": 73, "Pd": 200, "O": 505}, "debye_temperature_of_the_mean_frequency_K": 646, "widest_gap_cm-1": 72, "branch_groups": [{"branches": 24, "range_cm-1": [0, 271], "kinetic_energy_percent": {"Pd": 68, "Tl": 25}}, {"branches": 8, "range_cm-1": [343, 517], "kinetic_energy_percent": {"O": 94}}, {"branches": 16, "range_cm-1": [531, 626], "kinetic_energy_percent": {"O": 92}}], "zero_point_energy_meV_per_atom": 62.6, "vibrational_free_energy_meV_per_atom": {"50 K": 62, "100 K": 59, "200 K": 46, "298 K": 25, "600 K": -74, "1000 K": -261}, "vibrational_entropy_J_per_K_mol_atoms": {"50 K": 3.4, "100 K": 8.1, "200 K": 16.6, "298 K": 23.6, "600 K": 38.6, "1000 K": 50.8}, "isochoric_heat_capacity_J_per_K_mol_atoms": {"50 K": 4.7, "100 K": 9.2, "200 K": 15.5, "298 K": 19.3, "600 K": 23.2, "1000 K": 24.3}, "isochoric_specific_heat_at_298_K_J_per_g_K": 0.263, "mean_on_site_force_constant_N_per_m": {"Tl": 108, "Pd": 343, "O": 254}, "rms_displacement_along_one_axis_at_298_K_Å": {"Tl": 0.161, "Pd": 0.067, "O": 0.075}, "rms_displacement_along_one_axis_at_0_K_Å": {"Tl": 0.044, "Pd": 0.032, "O": 0.05}}, "structure": {"cell": {"a": 9.621}, "sites": [["Tl", "4a", 0, 0, 0], ["Tl", "4b", 0.5, 0.5, 0.5], ["Pd", "24d", 0, 0.25, 0.25], ["O", "32f", 0.1418, 0.1418, 0.1418]], "relaxed_in": "r²SCAN", "starting_structure": "a calculated one from the Materials Project"}, "ground_state": {"method": "r²SCAN", "program": "dft", "energy_above_hull_meV_per_atom": 0, "magnetic_order": "none"}, "notes_on_the_results": {"notes": ["The zone's boundary is listed only where a wave doubles the cell. The softest mode there has 100% of its kinetic energy on Tl, and moves the atoms mostly across the wavevector. Tl moves furthest."]}, "run_times": {"this_property": ["r²SCAN single point (16 atoms, 128 k-points): 8 s on 4 vCPUs (AMD EPYC).", "r²SCAN single point, 17 runs: from 13 s (16 atoms, 128 k-points) to 34 s (32 atoms, 64 k-points) on 16 vCPUs (AMD EPYC), summing to 6.8 min.", "r²SCAN DFPT permittivity and Born charges with their ground state (16 atoms, 4×4×4 k-mesh, further k-points of its own for the field's response): 15 s on 16 vCPUs (AMD EPYC).", "phonopy, phonon spectrum and thermal properties from given force constants (16 atoms): 3 s on 4 vCPUs (AMD EPYC).", "phonopy, phonon density of states from given force constants (16 atoms): 2 s on 4 vCPUs (AMD EPYC).", "phonopy, phonon dispersion from given force constants (16 atoms): 2 s on 4 vCPUs (AMD EPYC).", "Together these used 1.9 vCPU-hours."]}}